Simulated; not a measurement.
{"formula": "SrLaMnRuO6", "space_group": "Pc", "property": "a calculation that gave no result", "of": {"calculation": "magnetocrystalline anisotropy", "settings": {"functional": "r2SCAN", "self-consistent": false}}, "method": {"name": "magnetocrystalline anisotropy, for the crystal as relaxed in r²SCAN+U (U = 1.7 eV on Mn)", "program": "dft"}, "notes": ["The remaining notes are on the crystal's structure and ground state.", "r²SCAN+U can choose the wrong magnetic order, or give one to a crystal that really has none."], "caution": "The crystal's structure or ground state is in some doubt; see the notes after the results.", "structure": {"cell": {"a": 5.606, "b": 5.678, "c": 9.703, "beta": 125.18}, "sites": [["Sr", "2a", 0, 0.2169, 0], ["La", "2a", 0.4856, 0.2944, 0.5011], ["Mn", "2a", 0.7441, 0.2431, 0.2506], ["Ru", "2a", 0.2433, 0.2474, 0.7494], ["O", "2a", 0.0055, 0.4575, 0.7849], ["O", "2a", 0.0916, 0.0359, 0.2912], ["O", "2a", 0.4114, 0.479, 0.2087], ["O", "2a", 0.4838, 0.0504, 0.7069], ["O", "2a", 0.5508, 0.2733, 0.99], ["O", "2a", 0.9175, 0.2344, 0.5079]], "relaxed_in": "r²SCAN+U (U = 1.7 eV on Mn)", "starting_structure": "a calculated one from the Materials Project"}, "ground_state": {"method": "r²SCAN+U", "program": "dft", "energy_above_hull_meV_per_atom": 0, "magnetic_order": "ferrimagnetic"}, "notes_on_the_results": {"notes": ["The anisotropy is not settled, since the spins' response to spin–orbit coupling comes out unstable. An unstable response may be the method's fault, or the calculated collinear order may be no minimum.", "The remaining notes are on the crystal's structure and ground state.", "The crystal has moments on Ru, which has no U, and in our tests on such compounds the gap in r²SCAN+U was typically a third of HSE06's.", "The ground state leaves out spin–orbit coupling, which is strong on Ru, and can change or remove the moments, and with them the order and any gap."]}, "run_times": {"this_calculation": ["r²SCAN single point with force-theorem magnetic anisotropy, stopped by an error, 3 runs (20 atoms, 75 k-points, spin-polarised): 81 s to 2.0 min each on 16 vCPUs (AMD EPYC), summing to 4.8 min."]}}